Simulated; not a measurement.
{"material": "amorphous Si₅₄B₂₇Zn₁₄Ca₅ oxide", "nominal_atomic_percent": {"B": 10.09, "Ca": 1.87, "O": 62.62, "Si": 20.19, "Zn": 5.23}, "how_its_cells_were_made": "The learned potential PET-MAD-S 1.6 cooled 6 melts of about 99 atoms (starting temperature 3800 to 4500 K) at 100 to 120 K/ps, with its pressure corrected to DFT's, to 45% of their starting temperature, and then to 300 K in a few ps. VASP, in r²SCAN+rVV10 without spin, then relaxed each glass's atoms and volume at 0 K. Springs kept the hot anions from pairing. So fast a quench leaves more disorder than a real glass has, and the composition may really crystallise or unmix.", "cell": "Number 2 of 6. One cell's values scatter about the glass's.", "atoms_in_the_cell": {"B": 10, "Ca": 2, "O": 62, "Si": 20, "Zn": 5}, "structure": {"method": "A learned potential's quench, last relaxed in r²SCAN+rVV10 by our DFT code.", "cubic_cell_side_angstrom": 11.008, "positions_angstrom": {"B": [[6.7, 5.14, 3.37], [9.88, 5.98, 1.22], [4.15, 10.48, 1.11], [4.9, 4.75, 6.72], [0.82, 7.36, 0.53], [8.07, 8.76, 10.53], [7.5, 6.71, 9.51], [4.08, 2.03, 1.32], [9.06, 10.03, 1.34], [8.92, 6.29, 3.54]], "Ca": [[9.21, 3.92, 9.72], [6.16, 2.32, 6.61]], "O": [[8.98, 0.28, 0.83], [4.56, 10.15, 10.84], [3.92, 1.58, 6.55], [0.17, 8.78, 4.49], [4.77, 4.05, 7.9], [5.65, 2.01, 4.38], [6.03, 10.04, 8.65], [7.14, 8.41, 6.85], [3.89, 5.51, 6.15], [2.41, 5.86, 8.25], [6.73, 5.75, 8.95], [1.96, 1.6, 8.4], [8.26, 2.74, 0.33], [1.18, 4.37, 4.13], [7.08, 3.83, 3.07], [8.88, 6.49, 9.47], [8.3, 3.35, 7.56], [10.43, 2.18, 8.25], [10.05, 4.87, 0.48], [3.14, 2.4, 0.38], [1.62, 8.35, 1.01], [2.48, 9.43, 5.46], [3.05, 10.39, 7.84], [3.93, 7.08, 1.44], [4.87, 4.99, 0.31], [2.39, 7.76, 3.44], [7.06, 1.34, 2.2], [1.12, 3.48, 1.61], [8.84, 9.4, 9.59], [6.07, 4.59, 6.03], [8.83, 7.78, 3.83], [0.59, 1.89, 10.58], [9.85, 3.2, 3.5], [10.48, 3.78, 6.02], [10.03, 5.77, 4.26], [3.65, 7.88, 7.27], [1.69, 4.14, 10.06], [4.96, 2.9, 1.9], [9.61, 10.2, 7.16], [2.67, 2.33, 3.34], [5.6, 5.69, 2.85], [4.58, 1.16, 9.02], [7.6, 5.88, 4.15], [8.86, 5.93, 2.15], [6.67, 0.75, 10.57], [9.25, 1.48, 5.94], [8.92, 10.19, 4.67], [10.65, 8.1, 8.26], [5.0, 9.84, 6.19], [9.93, 9.75, 2.34], [7.21, 0.07, 6.55], [0.13, 10.71, 9.13], [1.23, 6.71, 10.41], [8.99, 6.36, 6.87], [3.15, 4.85, 2.46], [7.11, 7.83, 10.18], [10.66, 7.11, 1.18], [10.9, 5.43, 8.52], [4.32, 0.73, 1.58], [1.65, 6.97, 5.86], [3.64, 9.61, 2.0], [8.25, 9.04, 0.84]], "Si": [[2.91, 8.18, 1.97], [3.53, 9.37, 6.68], [2.06, 3.75, 2.94], [9.77, 9.1, 3.8], [6.16, 2.48, 2.94], [8.77, 10.97, 6.05], [1.64, 8.21, 4.78], [2.86, 6.52, 6.85], [4.41, 5.55, 1.72], [10.08, 9.6, 8.57], [5.45, 0.01, 9.8], [1.31, 5.53, 9.35], [3.37, 0.97, 7.92], [6.35, 9.75, 7.08], [1.65, 2.98, 0.19], [9.87, 6.67, 8.17], [0.53, 1.28, 9.07], [7.71, 1.29, 0.71], [10.59, 4.26, 4.43], [9.65, 2.73, 6.89]], "Zn": [[3.73, 1.83, 4.71], [7.49, 5.13, 7.17], [9.15, 3.62, 1.86], [7.83, 7.36, 5.51], [5.01, 4.87, 9.54]]}}, "density": {"method": "The volume that VASP's r²SCAN+rVV10 gave after the learned potential's quench.", "known_error": "It was 4% from the measured density (root mean square) in 45 oxide glasses and dense films.", "g_per_cm3": 2.58}, "thermal_conductivity": {"method": "Calculated by the harmonic theory of Allen and Feldman, in r²SCAN+rVV10 without spin, by our plane-wave PAW DFT code. That relaxed the cell's atoms again at its volume, to 0.003 eV/Å, and found its force constants by perturbation theory, at 500 eV and Γ. They were interpolated to 4×4×4 wavevectors, with the long-ranged forces of the Born charges. A mode's diffusivity sums its couplings to the others by the heat flux, and we gave that sum's delta function a Gaussian's standard deviation of 1.5 meV, which is four spacings of the lower half of the modes. The modes have Bose–Einstein statistics, and the structure is frozen at every temperature. Anharmonicity, the long free paths of sound waves, any electrons' heat and a film's interfaces are left out.", "known_error": "It usually reads low, and it failed its check on films. For about 55 bulk oxide glasses at room temperature, it gave a median 0.8 of the measured value, and 0.65 to 1.1 for eight in ten. About a quarter of those were measured as diffusivities, which we multiplied by our own heat capacities. For 19 oxide and nitride films the median was 0.8 too, but that range was 0.5 to 1.6, and it predicted the changes between one laboratory's films no better than assuming none. In–Zn and In–Ga–Zn oxides read 0.45 to 0.75, and no oxide of Hf or Zr could be checked. Other temperatures are nearly unchecked, and the cold values can be much lower still, as Si₃N₄'s was at 100 K.", "at_300_k_w_per_m_k": 0.783, "along_x_y_and_z_at_300_k_w_per_m_k": [0.794, 0.76, 0.796], "by_temperature_w_per_m_k": {"100 K": 0.416, "150 K": 0.558, "200 K": 0.657, "250 K": 0.729, "300 K": 0.783, "400 K": 0.859, "500 K": 0.907, "600 K": 0.939}}, "dielectric_response": {"method": "Perturbation theory in r²SCAN+rVV10 by our DFT code, on a shifted 2×2×2 mesh, with the ions' part from the harmonic modes at Γ. One soft mode can dominate that part in a cell.", "known_error": "These weren't themselves checked against measurements. In 356 oxide cells both constants were a median 2% above those of a method in VASP, whose static constant erred by about 25% against measured oxides. That one was 1.6 to 1.8 times too high for five of nine films with much La or Zr, and only 0.4 to 0.6 of the four highest measured constants, those of Nb₂O₅, SrTa₂O₆, LaLuO₃ and a bismuth borate.", "electronic_dielectric_constant": 2.36, "static_dielectric_constant": 5.67, "mean_born_charges_e": {"B": 2.24, "Ca": 2.33, "O": -1.65, "Si": 3.28, "Zn": 1.9}}, "run_times": ["r²SCAN+rVV10 relaxation, perturbation theory with a field and Allen–Feldman sums in our DFT code (99 atoms): 416 s on 16 vCPUs (AMD EPYC)."]}